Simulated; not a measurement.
{"formula": "Zn7V3O12(SO4)(OH)3", "space_group": "P6_3mc", "property": "electric field gradients and quadrupole couplings", "method": {"name": "r²SCAN", "program": "dft", "known_error": "In our tests on 74 crystals, 83 quadrupole couplings of various elements lay typically 10% from the measured ones, and within 25% four times in five, though small ones can be far off."}, "notes": ["The gradients are for atoms at rest. Vzz is the tensor's principal value of largest size. A coupling is the size of eQVzz/h, for the isotope's tabulated quadrupole moment Q (Stone, IAEA, INDC(NDS)-0833, 2021). A site's number counts its element's sites in the structure's order.", "Our tests had no ²H. Where water or a CH₃, NH₃ or NH₄ group turns, a measured coupling is an average, and can be far smaller.", "The remaining notes are on the crystal's structure and ground state.", "In our tests on thirteen oxides of pentavalent V, the gap in r²SCAN was from 13% narrower than the measured one to 30% wider, and more often wider."], "structure": {"cell": {"a": 12.736, "c": 5.167}, "sites": [["Zn", "2a", 0, 0, 0], ["Zn", "12d", 0.0791, 0.4254, 0.1825], ["V", "6c", 0.151, 0.849, 0.7075], ["H", "6c", 0.4362, 0.5638, 0.7956], ["S", "2b", "1/3", "2/3", 0.4263], ["O", "2b", "1/3", "2/3", 0.7067], ["O", "6c", 0.0743, 0.9257, 0.7498], ["O", "6c", 0.1916, 0.8084, 0.9961], ["O", "6c", 0.3965, 0.6035, 0.3221], ["O", "6c", 0.473, 0.527, 0.8981], ["O", "12d", 0.0674, 0.3468, 0.5277]], "relaxed_in": "r²SCAN", "starting_structure": "a calculated one from the Materials Project"}, "values": {"sites": {"Zn1": {"Vzz_1e21_V_per_m2": 0.61, "asymmetry": 0.0, "isotope": "67Zn", "quadrupole_coupling_size_MHz": 1.79, "highest_NQR_line_MHz": 0.538}, "Zn2": {"Vzz_1e21_V_per_m2": -2.43, "asymmetry": 0.26, "isotope": "67Zn", "quadrupole_coupling_size_MHz": 7.16, "highest_NQR_line_MHz": 2.12}, "V": {"Vzz_1e21_V_per_m2": -3.8, "asymmetry": 0.6, "Vzz_axis": "at right angles to c (towards a neighbouring O)", "isotope": "51V", "quadrupole_coupling_size_MHz": 4.78, "highest_NQR_line_MHz": 0.984}, "H": {"Vzz_1e21_V_per_m2": 4.09, "asymmetry": 0.0, "isotope": "2H", "quadrupole_coupling_size_MHz": 0.283, "highest_NQR_line_MHz": 0.212}, "S": {"Vzz_1e21_V_per_m2": -3.31, "asymmetry": 0.0, "isotope": "33S", "quadrupole_coupling_size_MHz": 5.56, "highest_NQR_line_MHz": 2.78}, "O1": {"Vzz_1e21_V_per_m2": 12.5, "asymmetry": 0.0, "isotope": "17O", "quadrupole_coupling_size_MHz": 7.72, "highest_NQR_line_MHz": 2.32}, "O2": {"Vzz_1e21_V_per_m2": 4.29, "asymmetry": 0.68, "isotope": "17O", "quadrupole_coupling_size_MHz": 2.66, "highest_NQR_line_MHz": 0.741}, "O3": {"Vzz_1e21_V_per_m2": -4.66, "asymmetry": 0.35, "isotope": "17O", "quadrupole_coupling_size_MHz": 2.89, "highest_NQR_line_MHz": 0.846}, "O4": {"Vzz_1e21_V_per_m2": 14.7, "asymmetry": 0.36, "isotope": "17O", "quadrupole_coupling_size_MHz": 9.09, "highest_NQR_line_MHz": 2.66}, "O5": {"Vzz_1e21_V_per_m2": 9.91, "asymmetry": 0.02, "isotope": "17O", "quadrupole_coupling_size_MHz": 6.14, "highest_NQR_line_MHz": 1.84}, "O6": {"Vzz_1e21_V_per_m2": -4.29, "asymmetry": 0.45, "isotope": "17O", "quadrupole_coupling_size_MHz": 2.65, "highest_NQR_line_MHz": 0.767}}}, "ground_state": {"method": "r²SCAN", "program": "dft", "energy_above_hull_meV_per_atom": 0, "magnetic_order": "none"}, "notes_on_the_results": {"notes": ["By Löwdin's projections, V's d orbitals hold 3.23 electrons, and dxy + dx²−y² − (dxz + dyz)/2 − dz² is −0.10, with z along the axis of Vzz. These counts move charge from anions to cations, so they compare only between sites with like neighbours, and to about 0.03 electron. A positive imbalance makes Vzz more positive, but uneven p orbitals, which aren't counted, often outweigh it."]}, "run_times": {"this_property": ["r²SCAN single point with electric field gradients (66 atoms, 63 k-points): 51 s on 16 vCPUs (AMD EPYC).", "r²SCAN single point (66 atoms, 63 k-points): 60 s on 16 vCPUs (AMD EPYC).", "Together these used 30 vCPU-minutes."]}}